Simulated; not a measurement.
{"series": "ZrO2 with 2n Gd on cation sites and n anion vacancies, in a cell of 32 formula units, as a (001) film at +2% strain", "what_changes": "the number n", "about": "These values are gathered from the members' own records, and the series may have further members that aren't given here. A pair of members is compared in the methods that have both. The methods disagree on it if two put it in opposite orders, each by more than any stated margin, and it's otherwise too close to tell if one is within that margin. Signs are counted likewise. A percentage is null where the mean size is within the margin. Agreement between methods doesn't show that they're right.", "quantities": [{"quantity": "the monoclinic (P2₁/c) phase's energy over that of the polar phase in the film's named orientation, in meV per formula unit", "methods_and_checks": ["DFT, from structures that the learned potential PET-MAD proposed. Each semilocal functional has its own relaxations, and any other method is a single point on those of r²SCAN+rVV10. A film is a bulk cell, strained from its own composition's stress-free polar phase. This phase takes its lowest orientation on that plane in r²SCAN+rVV10, while the polar one that it's set against isn't turned. The other methods mostly keep that orientation, which needn't be their lowest. The nearest checks against measurements follow, for r²SCAN+rVV10. The tetragonal phase's energy over the monoclinic's at 0 K, against the heats of that change in hot HfO2 and ZrO2: 28% too high on 2 values (mark 30%); the change is 98% off. This missed our marks. Whether the dopants with which one lab found a high remanent polarisation (Y, La, Sr, Ba, Nd, Sm and Er) favour polar over monoclinic HfO2, at 6.25%, more than those with a low one (Al, Ga, In, Mg, Co and Ni): 42 of 42 pairs go the right way. This met our marks. The order within either group wasn't tested. Which way HfO2's phases move with more Y, Sr, Ba, Mg or Ce, against experiment: 5 of 6 go the right way. This met our marks. The wrong one is Mg's."], "members": [{"member": "n = 0 (Zr32O64)", "r²SCAN+rVV10": -64.8, "r²SCAN": -81.5, "PBEsol": -83.5, "LDA": -71.6, "HSE06": -100.4, "RPA@r²SCAN": -81.3}, {"member": "n = 1 (Zr30Gd2O63)", "r²SCAN+rVV10": -54.1, "r²SCAN": -70.4, "PBEsol": -72.0, "LDA": -59.4, "HSE06": -88.1}, {"member": "n = 2 (Zr28Gd4O62)", "note": "Its own record lists a doubt. Of two searches for the stress-free polar phase, before any neutral vacancy was added, the less distorted cell was kept, which lay 16% of the way to another phase or variant. The other, at 45%, was 22 meV per formula unit lower in r²SCAN+rVV10.", "r²SCAN": -66.8, "PBEsol": -67.2, "LDA": -57.0, "HSE06": -80.1}]}, {"quantity": "the tetragonal (P4₂/nmc) phase's energy over that of the polar phase in the film's named orientation, in meV per formula unit", "methods_and_checks": ["DFT, from structures that the learned potential PET-MAD proposed. Each semilocal functional has its own relaxations, and any other method is a single point on those of r²SCAN+rVV10. A film is a bulk cell, strained from its own composition's stress-free polar phase. This phase takes its lowest orientation on that plane in r²SCAN+rVV10, while the polar one that it's set against isn't turned. The other methods mostly keep that orientation, which needn't be their lowest. The nearest checks against measurements follow, for r²SCAN+rVV10. The tetragonal phase's energy over the monoclinic's at 0 K, against the heats of that change in hot HfO2 and ZrO2: 28% too high on 2 values (mark 30%); the change is 98% off. This missed our marks. Whether the dopants with which one lab found a high remanent polarisation (Y, La, Sr, Ba, Nd, Sm and Er) favour polar over monoclinic HfO2, at 6.25%, more than those with a low one (Al, Ga, In, Mg, Co and Ni): 42 of 42 pairs go the right way. This met our marks. The order within either group wasn't tested. Which way HfO2's phases move with more Y, Sr, Ba, Mg or Ce, against experiment: 5 of 6 go the right way. This met our marks. The wrong one is Mg's."], "members": [{"member": "n = 0 (Zr32O64)", "note": "Its own record lists a doubt. The cell that is listed as tetragonal is so only on average. It has distorted with the cell's own period, and only 0% of the Hf and Zr that could have eight bonds keep them. An undistorted tetragonal phase would lie higher. In PBEsol, the tetragonal phase distorted past our own limits for counting it as that phase. The single point of the tetragonal phase gave no value in RPA.", "r²SCAN+rVV10": -13.9, "r²SCAN": -30.3, "LDA": -19.2, "HSE06": -47.5}, {"member": "n = 1 (Zr30Gd2O63)", "note": "Its own record lists a doubt. The cell that is listed as tetragonal is so only on average. It has distorted with the cell's own period, and only 15% of the Hf and Zr that could have eight bonds keep them. An undistorted tetragonal phase would lie higher.", "r²SCAN": -1.9, "PBEsol": 1.2, "LDA": 9.1, "HSE06": -9.0}, {"member": "n = 2 (Zr28Gd4O62)", "note": "Its own record lists a doubt. Of two searches for the stress-free polar phase, before any neutral vacancy was added, the less distorted cell was kept, which lay 16% of the way to another phase or variant. The other, at 45%, was 22 meV per formula unit lower in r²SCAN+rVV10. The cell that is listed as tetragonal is so only on average. It has distorted with the cell's own period, and only 14% of the Hf and Zr that could have eight bonds keep them. An undistorted tetragonal phase would lie higher.", "r²SCAN": -30.1, "PBEsol": -29.4, "LDA": -22.8, "HSE06": -31.3}]}, {"quantity": "the best-oriented polar phase's energy over that of the polar phase in the film's named orientation, in meV per formula unit", "methods_and_checks": ["DFT, from structures that the learned potential PET-MAD proposed. Each semilocal functional has its own relaxations, and any other method is a single point on those of r²SCAN+rVV10. A film is a bulk cell, strained from its own composition's stress-free polar phase. This phase takes its lowest orientation on that plane in r²SCAN+rVV10, while the polar one that it's set against isn't turned. The other methods mostly keep that orientation, which needn't be their lowest. The nearest checks against measurements follow, for r²SCAN+rVV10. The tetragonal phase's energy over the monoclinic's at 0 K, against the heats of that change in hot HfO2 and ZrO2: 28% too high on 2 values (mark 30%); the change is 98% off. This missed our marks. Whether the dopants with which one lab found a high remanent polarisation (Y, La, Sr, Ba, Nd, Sm and Er) favour polar over monoclinic HfO2, at 6.25%, more than those with a low one (Al, Ga, In, Mg, Co and Ni): 42 of 42 pairs go the right way. This met our marks. The order within either group wasn't tested. Which way HfO2's phases move with more Y, Sr, Ba, Mg or Ce, against experiment: 5 of 6 go the right way. This met our marks. The wrong one is Mg's."], "members": [{"member": "n = 0 (Zr32O64)", "r²SCAN+rVV10": -11.3, "r²SCAN": -11.4, "PBEsol": -10.3, "LDA": -9.6, "HSE06": -12.4, "RPA@r²SCAN": -14.8}, {"member": "n = 1 (Zr30Gd2O63)", "r²SCAN+rVV10": -14.1, "r²SCAN": -14.0, "PBEsol": -13.2, "LDA": -13.1, "HSE06": -14.7}, {"member": "n = 2 (Zr28Gd4O62)", "note": "Its own record lists a doubt. Of two searches for the stress-free polar phase, before any neutral vacancy was added, the less distorted cell was kept, which lay 16% of the way to another phase or variant. The other, at 45%, was 22 meV per formula unit lower in r²SCAN+rVV10.", "r²SCAN+rVV10": -16.8, "r²SCAN": -16.5, "PBEsol": -15.7, "LDA": -15.9, "HSE06": -16.8}], "agreement": {"margin": 2.0, "all methods": {"on_each_member's_sign": {"agree": 3, "disagree": 0}, "on_each_pair's_order": {"agree": 3, "disagree": 0}}, "r²SCAN against r²SCAN+rVV10": {"on_each_member's_sign": {"agree": 3, "disagree": 0}, "on_each_pair's_order": {"agree": 3, "disagree": 0}, "mean_difference": 0.1, "mean_absolute_difference_as_percent_of_the_mean_size": 1.2, "mean_absolute_difference_in_changes_between_members_as_percent_of_their_mean_size": 7.3}, "PBEsol against r²SCAN+rVV10": {"on_each_member's_sign": {"agree": 3, "disagree": 0}, "on_each_pair's_order": {"agree": 3, "disagree": 0}, "mean_difference": 1.0, "mean_absolute_difference_as_percent_of_the_mean_size": 7.1, "mean_absolute_difference_in_changes_between_members_as_percent_of_their_mean_size": 3.6}, "LDA against r²SCAN+rVV10": {"on_each_member's_sign": {"agree": 3, "disagree": 0}, "on_each_pair's_order": {"agree": 3, "disagree": 0}, "mean_difference": 1.2, "mean_absolute_difference_as_percent_of_the_mean_size": 8.5, "mean_absolute_difference_in_changes_between_members_as_percent_of_their_mean_size": 14.5}, "HSE06 against r²SCAN+rVV10": {"on_each_member's_sign": {"agree": 3, "disagree": 0}, "on_each_pair's_order": {"agree": 3, "disagree": 0}, "mean_difference": -0.567, "mean_absolute_difference_as_percent_of_the_mean_size": 4.0, "mean_absolute_difference_in_changes_between_members_as_percent_of_their_mean_size": 20.0}}}, {"quantity": "the polar phase's gap, in eV", "methods_and_checks": ["DFT, from structures that the learned potential PET-MAD proposed. Each semilocal functional has its own relaxations, and any other method is a single point on those of r²SCAN+rVV10. A film is a bulk cell, strained from its own composition's stress-free polar phase. The gap counts a defect's level. The nearest checks against measurements follow. The HSE06 gap, against a film of Hf0.5Zr0.5O2: 6% too high on 1 value (mark 10%). This met our marks."], "members": [{"member": "n = 0 (Zr32O64)", "r²SCAN+rVV10": 4.4, "r²SCAN": 4.44, "PBEsol": 3.88, "LDA": 3.87, "HSE06": 5.52, "G₀W₀@r²SCAN": 5.74}, {"member": "n = 1 (Zr30Gd2O63)", "r²SCAN+rVV10": 3.88, "r²SCAN": 3.94, "PBEsol": 3.45, "LDA": 3.43, "HSE06": 4.97}, {"member": "n = 2 (Zr28Gd4O62)", "note": "Its own record lists a doubt. Of two searches for the stress-free polar phase, before any neutral vacancy was added, the less distorted cell was kept, which lay 16% of the way to another phase or variant. The other, at 45%, was 22 meV per formula unit lower in r²SCAN+rVV10.", "r²SCAN+rVV10": 3.87, "r²SCAN": 3.95, "PBEsol": 3.47, "LDA": 3.42, "HSE06": 4.97}], "agreement": {"margin": 0.03, "all methods": {"on_each_member's_sign": {"agree": 3, "disagree": 0}, "on_each_pair's_order": {"agree": 2, "disagree": 0, "too_close_to_tell": 1}}, "r²SCAN against r²SCAN+rVV10": {"on_each_member's_sign": {"agree": 3, "disagree": 0}, "on_each_pair's_order": {"agree": 2, "disagree": 0, "too_close_to_tell": 1}, "mean_difference": 0.06, "mean_absolute_difference_as_percent_of_the_mean_size": 1.5, "mean_absolute_difference_in_changes_between_members_as_percent_of_their_mean_size": 7.5}, "PBEsol against r²SCAN+rVV10": {"on_each_member's_sign": {"agree": 3, "disagree": 0}, "on_each_pair's_order": {"agree": 2, "disagree": 0, "too_close_to_tell": 1}, "mean_difference": -0.45, "mean_absolute_difference_as_percent_of_the_mean_size": 11.1, "mean_absolute_difference_in_changes_between_members_as_percent_of_their_mean_size": 22.6}, "LDA against r²SCAN+rVV10": {"on_each_member's_sign": {"agree": 3, "disagree": 0}, "on_each_pair's_order": {"agree": 2, "disagree": 0, "too_close_to_tell": 1}, "mean_difference": -0.477, "mean_absolute_difference_as_percent_of_the_mean_size": 11.8, "mean_absolute_difference_in_changes_between_members_as_percent_of_their_mean_size": 15.1}, "HSE06 against r²SCAN+rVV10": {"on_each_member's_sign": {"agree": 3, "disagree": 0}, "on_each_pair's_order": {"agree": 2, "disagree": 0, "too_close_to_tell": 1}, "mean_difference": 1.1, "mean_absolute_difference_as_percent_of_the_mean_size": 27.2, "mean_absolute_difference_in_changes_between_members_as_percent_of_their_mean_size": 5.7}}}, {"quantity": "the barrier to uniform reversal by the tetragonal structure, in meV per formula unit", "methods_and_checks": ["DFT, from structures that the learned potential PET-MAD proposed. Each semilocal functional has its own relaxations, and any other method is a single point on those of r²SCAN+rVV10. A film is a bulk cell, strained from its own composition's stress-free polar phase. A barrier is its top over the starting state, so it leaves out the larger climb from any lower structure on the way. Barriers have no measured values. The nearest checks against measurements follow, for r²SCAN+rVV10. The steepest slope of a uniform reversal's energy against its polarisation, on the route where it's least, against the coercive fields along c of (111) HfO2 films with Ce, Y or Zr: 7.7 times as large on 5 values (mark 50%). This missed our marks. Films switch by nuclei and moving walls."], "members": [{"member": "n = 0 (Zr32O64)", "note": "Its own record lists a doubt. In r²SCAN the band by the tetragonal structure falls into another phase, and has its top between two forms of that, so its top (31.4 meV per formula unit) isn't counted as this route's barrier. In PBEsol the band by the tetragonal structure falls into another phase, and has its top between two forms of that, so its top (40.5 meV per formula unit) isn't counted as this route's barrier.", "r²SCAN+rVV10": 40.3, "LDA": 45.2, "HSE06": 41.1, "RPA@r²SCAN": 47.7}, {"member": "n = 1 (Zr30Gd2O63)", "note": "Its own record lists a doubt. In r²SCAN the band by the tetragonal structure settled on another way than in r²SCAN+rVV10, so its top (21.6 meV per formula unit) isn't counted as this route's barrier. In PBEsol the band by the tetragonal structure settled on another way than in r²SCAN+rVV10, so its top (26.9 meV per formula unit) isn't counted as this route's barrier.", "r²SCAN+rVV10": 25.5, "LDA": 29.0, "HSE06": 24.1}, {"member": "n = 2 (Zr28Gd4O62)", "note": "No value, as the reversed state relaxed to a structure nearer to the tetragonal phase."}], "agreement": {"margin": 2.0, "all methods": {"on_each_member's_sign": {"agree": 2, "disagree": 0}, "on_each_pair's_order": {"agree": 1, "disagree": 0}}, "LDA against r²SCAN+rVV10": {"on_each_member's_sign": {"agree": 2, "disagree": 0}, "on_each_pair's_order": {"agree": 1, "disagree": 0}, "mean_difference": 4.2, "mean_absolute_difference_as_percent_of_the_mean_size": 12.8, "mean_absolute_difference_in_changes_between_members_as_percent_of_their_mean_size": 9.5}, "HSE06 against r²SCAN+rVV10": {"on_each_member's_sign": {"agree": 2, "disagree": 0}, "on_each_pair's_order": {"agree": 1, "disagree": 0}, "mean_difference": -0.3, "mean_absolute_difference_as_percent_of_the_mean_size": 3.3, "mean_absolute_difference_in_changes_between_members_as_percent_of_their_mean_size": 14.9}}}, {"quantity": "the barrier to uniform reversal across the cation planes, in meV per formula unit", "methods_and_checks": ["DFT, from structures that the learned potential PET-MAD proposed. Each semilocal functional has its own relaxations, and any other method is a single point on those of r²SCAN+rVV10. A film is a bulk cell, strained from its own composition's stress-free polar phase. A barrier is its top over the starting state, so it leaves out the larger climb from any lower structure on the way. Barriers have no measured values. The nearest checks against measurements follow, for r²SCAN+rVV10. The steepest slope of a uniform reversal's energy against its polarisation, on the route where it's least, against the coercive fields along c of (111) HfO2 films with Ce, Y or Zr: 7.7 times as large on 5 values (mark 50%). This missed our marks. Films switch by nuclei and moving walls."], "members": [{"member": "n = 0 (Zr32O64)", "r²SCAN+rVV10": 137.0, "r²SCAN": 157.2, "PBEsol": 140.4, "LDA": 126.2, "HSE06": 180.5, "RPA@r²SCAN": 146.0}, {"member": "n = 1 (Zr30Gd2O63)", "r²SCAN+rVV10": 150.5, "r²SCAN": 168.5, "PBEsol": 152.2, "LDA": 140.8, "HSE06": 191.7}, {"member": "n = 2 (Zr28Gd4O62)", "note": "No value, as the reversed state relaxed to a structure nearer to the tetragonal phase."}], "agreement": {"margin": 2.0, "all methods": {"on_each_member's_sign": {"agree": 2, "disagree": 0}, "on_each_pair's_order": {"agree": 1, "disagree": 0}}, "r²SCAN against r²SCAN+rVV10": {"on_each_member's_sign": {"agree": 2, "disagree": 0}, "on_each_pair's_order": {"agree": 1, "disagree": 0}, "mean_difference": 19.1, "mean_absolute_difference_as_percent_of_the_mean_size": 13.3, "mean_absolute_difference_in_changes_between_members_as_percent_of_their_mean_size": 16.3}, "PBEsol against r²SCAN+rVV10": {"on_each_member's_sign": {"agree": 2, "disagree": 0}, "on_each_pair's_order": {"agree": 1, "disagree": 0}, "mean_difference": 2.55, "mean_absolute_difference_as_percent_of_the_mean_size": 1.8, "mean_absolute_difference_in_changes_between_members_as_percent_of_their_mean_size": 12.6}, "LDA against r²SCAN+rVV10": {"on_each_member's_sign": {"agree": 2, "disagree": 0}, "on_each_pair's_order": {"agree": 1, "disagree": 0}, "mean_difference": -10.2, "mean_absolute_difference_as_percent_of_the_mean_size": 7.1, "mean_absolute_difference_in_changes_between_members_as_percent_of_their_mean_size": 8.1}, "HSE06 against r²SCAN+rVV10": {"on_each_member's_sign": {"agree": 2, "disagree": 0}, "on_each_pair's_order": {"agree": 1, "disagree": 0}, "mean_difference": 42.3, "mean_absolute_difference_as_percent_of_the_mean_size": 29.5, "mean_absolute_difference_in_changes_between_members_as_percent_of_their_mean_size": 17.0}}}, {"quantity": "the barrier on the lowest free path found, in meV per formula unit", "methods_and_checks": ["DFT, from structures that the learned potential PET-MAD proposed. Each semilocal functional has its own relaxations, and any other method is a single point on those of r²SCAN+rVV10. A film is a bulk cell, strained from its own composition's stress-free polar phase. A barrier is its top over the starting state, so it leaves out the larger climb from any lower structure on the way. On a free path the rows of atoms needn't reverse in step, so its barrier depends on the cell's size. The main method is r²SCAN+rVV10. The other methods have only the saddle that is highest in the main one. Barriers have no measured values. The nearest checks against measurements follow, for r²SCAN+rVV10. The steepest slope of a uniform reversal's energy against its polarisation, on the route where it's least, against the coercive fields along c of (111) HfO2 films with Ce, Y or Zr: 7.7 times as large on 5 values (mark 50%). This missed our marks. Films switch by nuclei and moving walls."], "members": [{"member": "n = 0 (Zr32O64)", "note": "No value, for a reason that its own record gives."}, {"member": "n = 1 (Zr30Gd2O63)", "note": "Its own record lists a doubt. In PET-MAD the free path passes through a structure 56 meV per formula unit below both polar states. The barrier that is given counts from the start, and the climb out of that structure is larger. On the free path HSE06 has only a point at the r²SCAN+rVV10 top, and is much lower there. Its own top may lie elsewhere on that path and be higher.", "r²SCAN": 7.2, "PBEsol": 10.1, "LDA": 13.3, "HSE06": 4.7}, {"member": "n = 2 (Zr28Gd4O62)", "note": "Not every route had a reversed state to search towards. Its own record lists a doubt. Of two searches for the stress-free polar phase, before any neutral vacancy was added, the less distorted cell was kept, which lay 16% of the way to another phase or variant. The other, at 45%, was 22 meV per formula unit lower in r²SCAN+rVV10.", "r²SCAN+rVV10": 17.3, "r²SCAN": 16.3, "PBEsol": 19.3, "LDA": 21.0, "HSE06": 16.2}]}, {"quantity": "the polarisation that reverses by the tetragonal structure, in μC/cm²", "methods_and_checks": ["DFT, from structures that the learned potential PET-MAD proposed. Each semilocal functional has its own relaxations, and any other method is a single point on those of r²SCAN+rVV10. A film is a bulk cell, strained from its own composition's stress-free polar phase. The nearest checks against measurements follow, for r²SCAN+rVV10. The polarisation by the tetragonal route, against spontaneous ones inferred from Y-doped HfO2 films: 12% off on 3 values (mark 20%). This met our marks. That polarisation, against √3 times the remanent one of (111) HfO2 films with Ce, Y or Zr: 2.1 times as large on 5 values (mark 20%); the changes are 46% off; 2 of 2 go the right way. This missed our marks. A remanent value counts only the part of a film that is polar and switches."], "members": [{"member": "n = 0 (Zr32O64)", "r²SCAN+rVV10": 45.5, "r²SCAN": 42.7, "PBEsol": 46.5, "LDA": 50.2}, {"member": "n = 1 (Zr30Gd2O63)", "r²SCAN+rVV10": 41.1, "r²SCAN": 38.4, "PBEsol": 42.4, "LDA": 45.5}, {"member": "n = 2 (Zr28Gd4O62)", "note": "No value, as the reversed state relaxed to a structure nearer to the tetragonal phase."}], "agreement": {"margin": 0.3, "all methods": {"on_each_member's_sign": {"agree": 2, "disagree": 0}, "on_each_pair's_order": {"agree": 1, "disagree": 0}}, "r²SCAN against r²SCAN+rVV10": {"on_each_member's_sign": {"agree": 2, "disagree": 0}, "on_each_pair's_order": {"agree": 1, "disagree": 0}, "mean_difference": -2.75, "mean_absolute_difference_as_percent_of_the_mean_size": 6.4, "mean_absolute_difference_in_changes_between_members_as_percent_of_their_mean_size": 2.3}, "PBEsol against r²SCAN+rVV10": {"on_each_member's_sign": {"agree": 2, "disagree": 0}, "on_each_pair's_order": {"agree": 1, "disagree": 0}, "mean_difference": 1.15, "mean_absolute_difference_as_percent_of_the_mean_size": 2.7, "mean_absolute_difference_in_changes_between_members_as_percent_of_their_mean_size": 6.8}, "LDA against r²SCAN+rVV10": {"on_each_member's_sign": {"agree": 2, "disagree": 0}, "on_each_pair's_order": {"agree": 1, "disagree": 0}, "mean_difference": 4.55, "mean_absolute_difference_as_percent_of_the_mean_size": 10.5, "mean_absolute_difference_in_changes_between_members_as_percent_of_their_mean_size": 6.8}}}, {"quantity": "the polarisation that reverses across the cation planes, in μC/cm²", "methods_and_checks": ["DFT, from structures that the learned potential PET-MAD proposed. Each semilocal functional has its own relaxations, and any other method is a single point on those of r²SCAN+rVV10. A film is a bulk cell, strained from its own composition's stress-free polar phase. The nearest checks against measurements follow, for r²SCAN+rVV10. The polarisation by the tetragonal route, against spontaneous ones inferred from Y-doped HfO2 films: 12% off on 3 values (mark 20%). This met our marks. That polarisation, against √3 times the remanent one of (111) HfO2 films with Ce, Y or Zr: 2.1 times as large on 5 values (mark 20%); the changes are 46% off; 2 of 2 go the right way. This missed our marks. A remanent value counts only the part of a film that is polar and switches."], "members": [{"member": "n = 0 (Zr32O64)", "r²SCAN+rVV10": 70.0, "r²SCAN": 72.2, "PBEsol": 69.5, "LDA": 67.5}, {"member": "n = 1 (Zr30Gd2O63)", "r²SCAN+rVV10": 69.8, "r²SCAN": 71.7, "PBEsol": 69.2, "LDA": 67.9}, {"member": "n = 2 (Zr28Gd4O62)", "note": "No value, as the reversed state relaxed to a structure nearer to the tetragonal phase."}], "agreement": {"margin": 0.3, "all methods": {"on_each_member's_sign": {"agree": 2, "disagree": 0}, "on_each_pair's_order": {"agree": 0, "disagree": 1}}, "r²SCAN against r²SCAN+rVV10": {"on_each_member's_sign": {"agree": 2, "disagree": 0}, "on_each_pair's_order": {"agree": 0, "disagree": 0, "too_close_to_tell": 1}, "mean_difference": 2.05, "mean_absolute_difference_as_percent_of_the_mean_size": 2.9, "mean_absolute_difference_in_changes_between_members_as_percent_of_their_mean_size": null}, "PBEsol against r²SCAN+rVV10": {"on_each_member's_sign": {"agree": 2, "disagree": 0}, "on_each_pair's_order": {"agree": 0, "disagree": 0, "too_close_to_tell": 1}, "mean_difference": -0.55, "mean_absolute_difference_as_percent_of_the_mean_size": 0.8, "mean_absolute_difference_in_changes_between_members_as_percent_of_their_mean_size": null}, "LDA against r²SCAN+rVV10": {"on_each_member's_sign": {"agree": 2, "disagree": 0}, "on_each_pair's_order": {"agree": 0, "disagree": 0, "too_close_to_tell": 1}, "mean_difference": -2.2, "mean_absolute_difference_as_percent_of_the_mean_size": 3.1, "mean_absolute_difference_in_changes_between_members_as_percent_of_their_mean_size": null}}}]}